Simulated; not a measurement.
{"material": "amorphous Sn₃₉In₂₄Ga₂₁Zn₁₆ oxide", "nominal_atomic_percent": {"Ga": 8.03, "In": 9.18, "O": 61.76, "Sn": 14.91, "Zn": 6.12}, "how_its_cells_were_made": "The learned potential PET-MAD-S 1.6 cooled 6 melts of about 101 atoms (starting temperature 3300 to 3900 K) at 72 to 85 K/ps, with its pressure corrected to DFT's, to 45% of their starting temperature, and then to 300 K in a few ps. VASP, in r²SCAN+rVV10 without spin, then relaxed each glass's atoms and volume at 0 K. Springs kept the hot anions from pairing. So fast a quench leaves more disorder than a real glass has, and the composition may really crystallise or unmix.", "cell": "Number 2 of 6. One cell's values scatter about the glass's.", "atoms_in_the_cell": {"Ga": 8, "In": 8, "O": 60, "Sn": 15, "Zn": 6}, "structure": {"method": "A learned potential's quench, last relaxed in r²SCAN+rVV10 by our DFT code.", "cubic_cell_side_angstrom": 10.72, "positions_angstrom": {"Ga": [[7.35, 8.35, 9.11], [1.54, 7.9, 6.36], [2.2, 0.11, 3.58], [6.66, 8.04, 4.08], [5.31, 10.55, 3.25], [9.21, 8.87, 7.03], [5.16, 3.16, 0.41], [4.19, 4.49, 8.31]], "In": [[1.17, 4.49, 6.35], [5.06, 0.29, 9.35], [1.14, 6.35, 3.41], [2.41, 1.3, 0.72], [1.38, 9.89, 8.77], [6.99, 6.04, 7.2], [10.48, 2.04, 4.24], [3.07, 5.84, 0.7]], "O": [[2.38, 7.31, 2.12], [7.25, 4.63, 5.58], [2.54, 1.81, 2.77], [0.98, 8.51, 10.45], [9.91, 8.38, 2.27], [3.28, 7.95, 5.46], [4.2, 2.43, 5.03], [6.88, 1.82, 5.99], [8.64, 1.1, 3.9], [3.27, 5.82, 9.24], [7.84, 4.42, 8.24], [3.0, 10.33, 10.2], [10.17, 4.1, 5.04], [0.3, 9.12, 7.13], [6.17, 7.32, 5.68], [1.12, 5.57, 0.15], [6.04, 1.53, 3.0], [8.32, 9.81, 8.41], [5.46, 4.04, 9.55], [8.55, 9.24, 5.34], [1.69, 4.44, 2.48], [4.96, 4.55, 3.96], [8.48, 7.37, 7.79], [2.59, 5.31, 4.79], [2.97, 3.49, 7.44], [4.02, 7.74, 0.12], [5.66, 9.99, 4.99], [4.27, 4.35, 1.5], [2.85, 8.62, 7.86], [9.35, 1.6, 7.75], [4.39, 1.58, 0.21], [6.25, 6.8, 9.12], [8.47, 0.27, 0.89], [8.56, 8.26, 0.08], [7.05, 5.76, 0.95], [5.42, 8.93, 7.86], [9.2, 2.69, 10.16], [7.94, 6.77, 3.44], [6.73, 1.54, 8.99], [1.25, 6.34, 7.23], [4.26, 0.58, 7.47], [2.86, 10.71, 5.36], [1.6, 2.69, 5.2], [0.46, 0.08, 4.15], [6.75, 9.41, 2.83], [6.23, 9.53, 10.18], [4.79, 5.67, 7.01], [10.01, 5.52, 2.63], [0.27, 4.15, 8.18], [10.49, 0.2, 9.89], [1.27, 10.36, 1.65], [5.12, 7.11, 3.31], [0.46, 7.65, 4.81], [9.99, 2.65, 2.2], [6.97, 2.93, 0.76], [1.21, 2.75, 10.62], [7.57, 3.66, 3.23], [3.66, 10.03, 2.58], [9.38, 5.24, 0.14], [1.53, 1.17, 7.97]], "Sn": [[10.26, 9.58, 0.71], [0.13, 4.09, 1.08], [4.25, 9.55, 6.36], [0.14, 2.35, 8.88], [8.65, 5.02, 4.2], [2.66, 8.93, 0.99], [2.91, 1.7, 6.52], [8.78, 6.75, 1.46], [3.05, 3.53, 3.71], [8.47, 0.8, 9.47], [4.44, 6.32, 5.08], [4.37, 7.52, 8.86], [8.03, 1.91, 2.17], [6.14, 3.0, 4.61], [7.69, 4.33, 10.18]], "Zn": [[1.0, 5.8, 9.02], [10.11, 9.19, 4.13], [7.56, 0.17, 5.29], [7.69, 2.69, 7.46], [7.13, 9.44, 1.05], [5.72, 5.57, 2.3]]}}, "density": {"method": "The volume that VASP's r²SCAN+rVV10 gave after the learned potential's quench.", "known_error": "It was 4% from the measured density (root mean square) in 45 oxide glasses and dense films.", "g_per_cm3": 6.21}, "thermal_conductivity": {"method": "Calculated by the harmonic theory of Allen and Feldman, in r²SCAN+rVV10 without spin, by our plane-wave PAW DFT code. That relaxed the cell's atoms again at its volume, to 0.003 eV/Å, and found its force constants by perturbation theory, at 500 eV and Γ. They were interpolated to 4×4×4 wavevectors, with the long-ranged forces of the Born charges. A mode's diffusivity sums its couplings to the others by the heat flux, and we gave that sum's delta function a Gaussian's standard deviation of 1.1 meV, which is four spacings of the lower half of the modes. The modes have Bose–Einstein statistics, and the structure is frozen at every temperature. Anharmonicity, the long free paths of sound waves, any electrons' heat and a film's interfaces are left out.", "known_error": "It usually reads low, and it failed its check on films. For about 55 bulk oxide glasses at room temperature, it gave a median 0.8 of the measured value, and 0.65 to 1.1 for eight in ten. About a quarter of those were measured as diffusivities, which we multiplied by our own heat capacities. For 19 oxide and nitride films the median was 0.8 too, but that range was 0.5 to 1.6, and it predicted the changes between one laboratory's films no better than assuming none. In–Zn and In–Ga–Zn oxides read 0.45 to 0.75, and no oxide of Hf or Zr could be checked. Other temperatures are nearly unchecked, and the cold values can be much lower still, as Si₃N₄'s was at 100 K.", "cautions": ["Some of these results are doubtful; see the notes after them."], "at_300_k_w_per_m_k": 0.762, "along_x_y_and_z_at_300_k_w_per_m_k": [0.733, 0.771, 0.783], "by_temperature_w_per_m_k": {"100 K": 0.425, "150 K": 0.56, "200 K": 0.653, "250 K": 0.717, "300 K": 0.762, "400 K": 0.818, "500 K": 0.848, "600 K": 0.867}, "notes_on_the_results": {"cautions": ["In this cell, the Bragg reflections are near or over our limit for a glass, so there may be some crystalline order."]}}, "dielectric_response": {"method": "Perturbation theory in r²SCAN+rVV10 by our DFT code, on a shifted 2×2×2 mesh, with the ions' part from the harmonic modes at Γ. One soft mode can dominate that part in a cell.", "known_error": "These weren't themselves checked against measurements. In 356 oxide cells both constants were a median 2% above those of a method in VASP, whose static constant erred by about 25% against measured oxides. That one was 1.6 to 1.8 times too high for five of nine films with much La or Zr, and only 0.4 to 0.6 of the four highest measured constants, those of Nb₂O₅, SrTa₂O₆, LaLuO₃ and a bismuth borate.", "electronic_dielectric_constant": 4.13, "static_dielectric_constant": 14.6, "mean_born_charges_e": {"Ga": 3.01, "In": 3.26, "O": -2.05, "Sn": 4.01, "Zn": 2.12}}, "run_times": ["r²SCAN+rVV10 relaxation, perturbation theory with a field and Allen–Feldman sums in our DFT code (97 atoms): 561 s on 16 vCPUs (AMD EPYC)."]}